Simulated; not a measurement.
{"material": "amorphous SiO₂/largely crystalline HfO₂ with an oxide layer of 75% Ga and 25% Ti", "family": "dipole layers between amorphous silica and largely crystalline hafnia", "design": {"dopant": "Ga", "codopant": "Ti", "share": 25}, "added_cations_1e14_per_cm2": {"Ga": 5.44, "Ti": 1.81}, "method": "Learned potentials made this structure. NEP89 quenched the two films, and PET-MAD relaxed them, and then, with every mass set to 25 u, melted the middle of the stack at 5000 K, held it at 3200 K for 4.5 ps, cooled it to 1400 K in 9 ps and then to 100 K, and relaxed it. r²SCAN at 500 eV (PAW, Γ point, dipole correction) then relaxed it for up to 12 steps, towards 0.12 eV/Å. Atoms tagged 0 stayed where the potentials put them, and those tagged 2 moved as one body. The undoped stacks' and crystalline oxides' values were calculated beforehand in the DFT code, with the same PAW files. A threshold shift is the vacuum step of a blank, which is the same stack with a layer of HfO₂, less this stack's.", "check_against_measurements": "This method missed its check: for six elements, differences between mean shifts were 0.32 V off, where 0.25 was allowed and predicting no change gives 0.44. That supports a large change's direction, and not its size. The other quantities are unchecked. No measured shift was compared for Ga. Measured with Ti alone, in other stacks: about +0.25 V for 1 nm of its oxide (Maeng et al., Applied Physics Letters 96, 082905, 2010).", "limits": "There is no silicon channel, gate metal or fixed charge, and the layer was put at the interface by hand. The potentials have no explicit long-range electrostatics. PET-MAD's energies favour large dipoles more than r²SCAN's do, so it probably exaggerates differences between layers. The slab's free faces can set its gap. The melt's height is fixed by an assumed volume for each oxide, which the added thickness mostly repeats.", "note": "This is one small glass. Its step scatters from glass to glass by 0.6 to 1.2 V, depending on the layer, so only the mean of many is a prediction. A state's shares are as the DFT code divides it among the atoms, and another division would give other shares.", "zero_of_the_shifts": "The blank only adds HfO₂ to HfO₂, which should shift nothing, yet its vacuum step lies 0.26 ± 0.05 V from that of the stack with no layer, for an unknown cause. So the zero of these shifts is unsure by about that much, and those from the blank were mostly more negative than the measured ones.", "threshold_shift_of_all_cells_V": {"mean": 0.077, "standard_error": 0.066, "cells": 128, "mean_from_the_stack_with_no_layer": 0.342}, "r2SCAN": {"vacuum_step_hafnia_less_silica_eV": -2.45, "slab_gap_eV": 3.108, "highest_filled_state_shares": {"O": 0.95, "Si": 0.03, "Hf": 0.02, "Ga": 0.0, "Ti": 0.0}, "lowest_empty_state_shares": {"O": 0.23, "Si": 0.0, "Hf": 0.05, "Ga": 0.05, "Ti": 0.67}, "threshold_shift_V": 0.79, "largest_force_left_eV_per_angstrom": 0.093, "dopants": {"Ga": {"effective_coordination_number": 4.27, "oxygen_bond_angstrom": 1.891, "share_of_its_oxygens_on_Si": 0.19, "share_of_its_oxygens_on_Hf": 0.81}, "Ti": {"effective_coordination_number": 4.96, "oxygen_bond_angstrom": 1.888, "share_of_its_oxygens_on_Si": 0.4, "share_of_its_oxygens_on_Hf": 0.6}}, "Si_O_Si_bridges": 42, "oxygens_on_one_Si": 12, "O_O_bonds": 0}, "structure_from_the_learned_potentials": {"cell_angstrom": [10.5, 10.5, 29.0], "elements": "O O O O O O Si O O O O Si O Si O O O O O O Si Si O O O Si O O Si Si O O Si O O O Si Si O O O Si O Si O Si O O O O O Si Si Si O O Si Si O Si O Si O Si O O O Si O O O Si O Hf Hf O O Hf O Hf Hf O O Hf O O Hf O O O O O Hf Hf Hf O O O O O O Hf O Hf O O O Hf O Hf O Hf Hf Hf O O Hf O O O O O O Hf O O O O O O O O Hf O O O Hf Hf O O Hf Hf O O O O Ga Ti O O O O Ga Ti O O Ga Ga Ga O O O Ga O O", "tags": "011100101001001010101011100101000010110010110100011001110010010011011101122211221122222221111111222122221222111221111121211112221121122121222111111111111111111111111", "positions_angstrom": [[5.513, 0.102, 5.714], [9.548, 0.52, 9.85], [1.094, 3.377, 13.964], [6.599, 8.543, 14.297], [1.048, 9.253, 6.477], [4.401, 6.578, 8.602], [4.307, 3.693, 9.822], [0.268, 1.223, 5.673], [7.94, 10.193, 11.921], [9.171, 1.807, 7.659], [7.974, 6.078, 5.545], [5.409, 2.956, 12.374], [6.774, 4.021, 6.523], [9.333, 6.546, 8.286], [6.402, 6.9, 10.274], [2.059, 8.61, 8.791], [9.796, 8.668, 11.103], [5.366, 3.629, 8.605], [9.24, 6.5, 9.905], [2.837, 3.448, 9.164], [5.216, 7.629, 9.486], [8.251, 4.642, 6.323], [4.643, 2.597, 10.974], [6.512, 4.127, 12.051], [4.364, 3.32, 13.572], [6.03, 10.327, 8.728], [4.247, 4.987, 6.56], [6.284, 0.398, 10.181], [10.263, 1.562, 8.811], [2.54, 8.328, 10.36], [8.074, 7.434, 7.732], [4.642, 2.486, 6.306], [9.298, 1.867, 6.039], [9.106, 3.44, 5.601], [10.275, 0.47, 12.34], [2.879, 0.58, 6.213], [6.486, 0.32, 11.771], [1.485, 5.891, 11.927], [4.71, 0.629, 8.187], [7.489, 8.835, 5.618], [2.647, 0.325, 13.788], [4.408, 0.924, 6.597], [2.016, 6.872, 10.761], [2.507, 9.278, 13.272], [7.22, 0.104, 7.674], [7.013, 7.08, 13.728], [5.75, 8.758, 8.491], [9.016, 5.047, 7.712], [2.831, 7.26, 6.657], [1.866, 1.988, 11.434], [2.184, 9.27, 11.671], [1.318, 0.357, 6.593], [1.547, 7.996, 7.384], [1.651, 3.146, 10.34], [2.328, 5.881, 13.352], [1.47, 4.459, 11.248], [7.268, 7.373, 6.298], [4.265, 6.544, 6.98], [5.379, 9.844, 12.394], [5.257, 3.793, 6.992], [1.049, 0.831, 8.13], [5.255, 9.365, 13.926], [5.643, 7.14, 6.338], [7.098, 10.354, 6.062], [4.362, 5.074, 10.727], [4.152, 8.351, 10.452], [0.276, 7.023, 7.666], [9.406, 10.23, 11.253], [5.139, 0.042, 15.016], [0.267, 2.907, 9.522], [8.124, 0.929, 5.401], [9.326, 7.149, 11.4], [3.836, 8.526, 13.862], [0.526, 1.892, 23.169], [0.527, 7.146, 23.167], [5.779, 3.045, 23.59], [9.14, 9.894, 19.948], [1.095, 1.47, 13.259], [9.28, 8.296, 23.591], [9.278, 9.731, 22.063], [0.602, 0.875, 19.268], [9.315, 4.383, 16.249], [2.272, 8.294, 23.593], [7.526, 7.148, 23.172], [7.526, 0.642, 21.582], [4.026, 0.642, 21.58], [2.277, 4.48, 22.07], [5.777, 8.296, 23.599], [9.277, 5.854, 23.54], [5.813, 2.154, 19.891], [5.785, 10.017, 19.974], [2.087, 7.134, 19.354], [9.312, 3.521, 18.185], [2.158, 3.608, 17.836], [7.605, 0.91, 19.477], [7.482, 4.834, 17.992], [7.53, 3.368, 21.775], [4.027, 5.893, 21.585], [0.53, 5.885, 21.587], [10.485, 6.2, 14.841], [0.528, 3.359, 21.778], [4.026, 7.144, 23.171], [5.774, 0.604, 23.537], [2.276, 9.729, 22.062], [0.15, 0.632, 14.969], [0.527, 8.609, 21.769], [2.28, 5.852, 23.541], [5.778, 4.485, 22.066], [1.297, 8.568, 14.136], [3.805, 0.874, 16.169], [9.366, 8.105, 16.58], [5.776, 9.733, 22.068], [9.28, 4.483, 22.069], [7.729, 6.034, 19.528], [7.568, 2.348, 17.976], [9.241, 4.656, 19.946], [3.84, 5.919, 19.491], [7.197, 7.671, 18.558], [2.275, 3.041, 23.598], [5.6, 6.495, 13.154], [4.027, 3.367, 21.781], [2.842, 2.626, 15.97], [8.011, 7.053, 12.398], [2.681, 8.678, 18.131], [2.312, 4.637, 19.942], [9.276, 0.602, 23.535], [4.028, 8.616, 21.782], [0.526, 0.635, 21.584], [2.44, 1.997, 19.183], [4.715, 1.96, 17.649], [7.526, 5.894, 21.587], [9.398, 1.925, 19.653], [0.499, 9.524, 15.903], [9.277, 3.044, 23.595], [5.775, 5.854, 23.54], [2.352, 10.001, 19.772], [7.527, 1.898, 23.164], [4.172, 0.916, 19.452], [7.526, 8.616, 21.781], [2.275, 0.599, 23.534], [4.026, 1.894, 23.166], [5.898, 3.498, 18.373], [4.365, 10.017, 17.846], [2.222, 10.298, 16.71], [6.354, 1.672, 12.641], [0.571, 4.855, 18.137], [1.747, 6.795, 14.946], [5.831, 5.718, 11.556], [4.44, 7.624, 18.504], [0.113, 9.832, 17.971], [4.071, 4.551, 18.002], [10.459, 6.347, 12.212], [0.585, 6.028, 19.609], [8.948, 8.76, 18.373], [0.453, 2.323, 17.723], [7.532, 6.212, 14.953], [5.87, 8.942, 18.424], [9.014, 6.356, 15.914], [0.312, 4.419, 15.229], [9.534, 7.151, 19.285], [2.12, 4.989, 15.836], [5.782, 5.007, 19.916], [2.913, 3.915, 14.481], [7.494, 10.012, 17.98], [1.874, 7.778, 16.536]]}, "structure_after_r2SCAN": {"cell_angstrom": [10.5, 10.5, 29.0], "elements": "O O O O O O Si O O O O Si O Si O O O O O O Si Si O O O Si O O Si Si O O Si O O O Si Si O O O Si O Si O Si O O O O O Si Si Si O O Si Si O Si O Si O Si O O O Si O O O Si O Hf Hf O O Hf O Hf Hf O O Hf O O Hf O O O O O Hf Hf Hf O O O O O O Hf O Hf O O O Hf O Hf O Hf Hf Hf O O Hf O O O O O O Hf O O O O O O O O Hf O O O Hf Hf O O Hf Hf O O O O Ga Ti O O O O Ga Ti O O Ga Ga Ga O O O Ga O O", "tags": "011100101001001010101011100101000010110010110100011001110010010011011101122211221122222221111111222122221222111221111121211112221121122121222111111111111111111111111", "positions_angstrom": [[5.513, 0.102, 5.714], [9.59, 0.526, 9.868], [1.382, 3.353, 13.878], [6.75, 8.451, 14.269], [1.048, 9.253, 6.477], [4.401, 6.578, 8.602], [4.314, 3.654, 9.815], [0.268, 1.223, 5.673], [8.079, 10.13, 11.909], [9.171, 1.807, 7.659], [7.974, 6.078, 5.545], [5.588, 2.912, 12.236], [6.774, 4.021, 6.523], [9.333, 6.546, 8.286], [6.441, 6.879, 10.257], [2.059, 8.61, 8.791], [9.933, 8.636, 11.03], [5.366, 3.629, 8.605], [9.284, 6.457, 9.901], [2.837, 3.448, 9.164], [5.253, 7.609, 9.471], [8.251, 4.642, 6.323], [4.704, 2.528, 10.922], [6.674, 4.069, 11.816], [4.647, 3.355, 13.481], [6.03, 10.327, 8.728], [4.247, 4.987, 6.56], [6.392, 0.404, 10.15], [10.263, 1.562, 8.811], [2.598, 8.307, 10.315], [8.074, 7.434, 7.732], [4.642, 2.486, 6.306], [9.298, 1.867, 6.039], [9.106, 3.44, 5.601], [10.434, 0.374, 12.346], [2.879, 0.58, 6.213], [6.645, 0.276, 11.717], [1.599, 5.878, 11.868], [4.71, 0.629, 8.187], [7.489, 8.835, 5.618], [2.864, 0.328, 13.674], [4.408, 0.924, 6.597], [2.089, 6.839, 10.679], [2.705, 9.277, 13.181], [7.22, 0.104, 7.674], [7.19, 6.996, 13.7], [5.75, 8.758, 8.491], [9.016, 5.047, 7.712], [2.831, 7.26, 6.657], [1.921, 1.962, 11.355], [2.278, 9.262, 11.617], [1.318, 0.357, 6.593], [1.547, 7.996, 7.384], [1.653, 3.138, 10.302], [2.526, 5.879, 13.237], [1.505, 4.434, 11.233], [7.268, 7.373, 6.298], [4.265, 6.544, 6.98], [5.559, 9.763, 12.31], [5.257, 3.793, 6.992], [1.049, 0.831, 8.13], [5.454, 9.306, 13.842], [5.643, 7.14, 6.338], [7.098, 10.354, 6.062], [4.394, 5.018, 10.752], [4.206, 8.316, 10.459], [0.276, 7.023, 7.666], [9.54, 10.189, 11.241], [5.403, 0.036, 14.869], [0.255, 2.92, 9.512], [8.124, 0.929, 5.401], [9.452, 7.131, 11.366], [4.019, 8.5, 13.789], [0.951, 1.975, 22.996], [0.952, 7.23, 22.994], [6.204, 3.128, 23.418], [9.521, 9.951, 19.8], [1.264, 1.432, 13.195], [9.705, 8.38, 23.419], [9.702, 9.815, 21.89], [1.047, 0.95, 19.093], [9.648, 4.369, 16.114], [2.697, 8.378, 23.42], [7.951, 7.231, 22.999], [7.951, 0.726, 21.41], [4.451, 0.726, 21.407], [2.702, 4.564, 21.897], [6.202, 8.379, 23.427], [9.702, 5.937, 23.368], [6.221, 2.24, 19.721], [6.204, 10.091, 19.798], [2.519, 7.212, 19.217], [9.723, 3.567, 18.036], [2.555, 3.706, 17.668], [8.018, 0.974, 19.3], [7.89, 4.931, 17.808], [7.955, 3.452, 21.603], [4.452, 5.977, 21.412], [0.955, 5.968, 21.415], [10.79, 6.232, 14.782], [0.953, 3.443, 21.605], [4.451, 7.228, 22.999], [6.199, 0.688, 23.364], [2.701, 9.813, 21.889], [0.394, 0.666, 14.945], [0.952, 8.692, 21.596], [2.704, 5.935, 23.369], [6.203, 4.568, 21.893], [1.516, 8.57, 14.063], [4.14, 0.92, 16.038], [9.711, 8.138, 16.464], [6.201, 9.816, 21.895], [9.705, 4.566, 21.896], [8.137, 6.086, 19.365], [7.982, 2.417, 17.829], [9.63, 4.699, 19.79], [4.28, 5.986, 19.314], [7.602, 7.764, 18.49], [2.7, 3.125, 23.425], [5.792, 6.339, 13.185], [4.452, 3.451, 21.608], [3.203, 2.676, 15.853], [8.146, 7.046, 12.36], [3.092, 8.734, 17.977], [2.737, 4.725, 19.768], [9.701, 0.685, 23.363], [4.453, 8.699, 21.61], [0.951, 0.719, 21.411], [2.875, 2.074, 19.013], [5.142, 2.015, 17.467], [7.951, 5.978, 21.415], [9.826, 1.966, 19.482], [0.809, 9.549, 15.812], [9.702, 3.127, 23.422], [6.2, 5.937, 23.367], [2.77, 10.078, 19.615], [7.952, 1.982, 22.992], [4.593, 0.998, 19.282], [7.951, 8.7, 21.608], [2.7, 0.683, 23.361], [4.451, 1.978, 22.993], [6.308, 3.557, 18.178], [4.761, 10.081, 17.684], [2.574, 10.342, 16.595], [6.516, 1.638, 12.564], [0.956, 4.948, 17.986], [2.052, 6.822, 14.853], [5.899, 5.663, 11.51], [4.864, 7.689, 18.331], [0.494, 9.872, 17.863], [4.479, 4.625, 17.825], [10.586, 6.349, 12.195], [1.014, 6.118, 19.44], [9.344, 8.807, 18.257], [0.88, 2.402, 17.575], [7.797, 6.186, 14.927], [6.284, 9.023, 18.234], [9.311, 6.372, 15.828], [0.617, 4.448, 15.09], [9.946, 7.2, 19.143], [2.431, 5.01, 15.709], [6.201, 5.067, 19.745], [3.184, 3.92, 14.345], [7.903, 10.082, 17.803], [2.254, 7.805, 16.424]]}, "run_times": ["melt and quench of 2 cells with the learned potential PET-MAD, 64 runs (165 atoms): 2,139 to 5,651 s each on 4 vCPUs (AMD EPYC, Intel Xeon).", "r²SCAN relaxation, 128 runs (165 atoms): 107 to 778 s each on 16 vCPUs (AMD EPYC, Intel Xeon).", "HSE06 single point, 4 runs (165 atoms): 545 to 797 s each on 16 vCPUs (AMD EPYC)."]}